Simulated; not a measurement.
{"formula": "WCoRh2", "space_group": "Amm2", "property": "electric field gradients and quadrupole couplings", "method": {"name": "r²SCAN", "program": "dft", "known_error": "In our tests on 74 crystals, none a known magnet or with a U, 83 quadrupole couplings lay typically 10% from the measured ones, but small ones can be far off, and in four salts with nearly degenerate d orbitals Fe's Mössbauer splittings were mostly 1.6 to 3 times too large."}, "notes": ["The gradients are for atoms at rest. Vzz is the tensor's principal value of largest size. A coupling is the size of eQVzz/h, for the isotope's tabulated quadrupole moment Q (Stone, IAEA, INDC(NDS)-0833, 2021). A site's number counts its element's sites in the structure's order.", "Spin–orbit coupling is left out, which can move the gradients at and beside W. In our tests it moved some heavy elements' by next to nothing, and Bi's in Bi₂Se₃ by over half.", "We haven't compared a gradient at W1 and W2 with measurement, so the known error doesn't cover it.", "The gradients are those of the magnetic state, whose order, uneven filling of the orbitals or slight distortion can give a site a gradient or an asymmetry that the structure's symmetry forbids. Where it makes a site's atoms differ, the largest is given. An NQR line leaves out the hyperfine field of that order, which would split it.", "The remaining notes are on the crystal's structure and ground state.", "r²SCAN puts the magnetic metals Cr, Fe and Co too low in energy beside many of their compounds, so one that has been made can seem unstable, most of all where that element is among its competing phases.", "r²SCAN can give a metal moments that are too large, or that the real one lacks, and can choose the wrong order."], "caution": "Some of these results are doubtful; see the notes after them.", "structure": {"cell": {"a": 4.294, "b": 5.381, "c": 9.287}, "sites": [["W", "2a", 0, 0, 0], ["W", "2b", 0.5, 0, 0.3309], ["Co", "4d", 0, 0.2467, 0.2481], ["Rh", "2a", 0, 0, 0.4968], ["Rh", "2b", 0.5, 0, 0.834], ["Rh", "4e", 0.5, 0.2492, 0.0895]], "relaxed_in": "r²SCAN", "starting_structure": "a calculated one from the Open Quantum Materials Database"}, "values": {"sites": {"W1": {"Vzz_1e21_V_per_m2": -11.2, "asymmetry": 0.27}, "W2": {"Vzz_1e21_V_per_m2": -4.4, "asymmetry": 0.27}, "Co": {"Vzz_1e21_V_per_m2": 2.36, "asymmetry": 0.9, "Vzz_axis": "towards a neighbouring W", "isotope": "59Co", "quadrupole_coupling_size_MHz": 24.0, "highest_NQR_line_MHz": 4.69}, "Rh1": {"Vzz_1e21_V_per_m2": 4.26, "asymmetry": 0.48}, "Rh2": {"Vzz_1e21_V_per_m2": -1.12, "asymmetry": 0.03}, "Rh3": {"Vzz_1e21_V_per_m2": -2.56, "asymmetry": 0.89}}}, "ground_state": {"method": "r²SCAN", "program": "dft", "energy_above_hull_meV_per_atom": 49, "magnetic_order": "antiferromagnetic"}, "notes_on_the_results": {"notes": ["By Löwdin's projections, Co's d orbitals hold 7.72 electrons, and dxy + dx²−y² − (dxz + dyz)/2 − dz² is +0.03, with z along the axis of Vzz. These counts move charge from anions to cations, so they compare only between sites with like neighbours, and to about 0.03 electron. A positive imbalance makes Vzz more positive, but uneven p orbitals, which aren't counted, often outweigh it.", "At W1, W2, Rh1, Rh2 and Rh3, a coarser mesh of k-points may change the gradient by up to a quarter, or by 0.04 × 10²¹ V/m² where it is small.", "Where the asymmetry is near 1, Vzz's sign and axis say little."]}, "run_times": {"this_property": ["r²SCAN single point with electric field gradients, 2 runs (16 atoms, spin-polarised): 79 s (432 k-points) and 4.4 min (880 k-points) on 16 vCPUs (Intel Xeon).", "r²SCAN single point (16 atoms, 432 k-points, spin-polarised): 1.7 min on 16 vCPUs (Intel Xeon).", "Together these used 2.0 vCPU-hours."]}}